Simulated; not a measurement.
{"formula": "ZnGeP2", "space_group": "P-4m2", "property": "elastic stiffness", "method": {"name": "r²SCAN, from the stresses under strains of about 1% with the atoms relaxed, at 0 K", "program": "dft", "known_error": "In our tests of r²SCAN on semiconductors and insulators without moments, the bulk modulus was typically 6% from the measured one (167 crystals), and the shear modulus 4%, mostly too high (57)."}, "notes": ["The constants are the independent ones, in Voigt's notation, with x along a and y in the plane of a and b.", "The first three moduli are a polycrystal's, as Hill's means of Reuss's and Voigt's bounds, and they give the sound speeds and the Debye temperature. The hydrostatic bulk modulus is a single crystal's, in the limit of zero pressure. The minimum conductivity is Cahill's estimate of what vibrations alone would carry in the same solid fully disordered, at high temperature, and isn't the crystal's.", "An elastically stable crystal can still have unstable vibrations."], "caution": "The crystal's structure or ground state is in some doubt; see the notes after the results.", "structure": {"cell": {"a": 3.806, "c": 5.483}, "sites": [["Zn", "1a", 0, 0, 0], ["Ge", "1c", 0.5, 0.5, 0.5], ["P", "2g", 0, 0.5, 0.247]], "relaxed_in": "r²SCAN", "starting_structure": "a calculated one from the Materials Project"}, "values": {"bulk_modulus_GPa": 84.8, "shear_modulus_GPa": 55.1, "young_modulus_GPa": 136, "poisson_ratio": 0.23, "elastically_stable": true, "elastic_constants_GPa": {"C11": 169, "C12": 25.5, "C13": 59.1, "C33": 138, "C44": 69.6, "C66": 37.5}, "density_g_per_cm3": 4.18, "hydrostatic_bulk_modulus_GPa": 84.8, "bulk_modulus_bounds_GPa": [84.8, 84.8], "shear_modulus_bounds_GPa": [52.7, 57.5], "universal_anisotropy_index": 0.46, "bulk_over_shear_modulus": 1.54, "young_moduli_along_x_y_z_GPa": [144, 144, 102], "linear_compressibilities_along_x_y_z_per_TPa": [3.98, 3.98, 3.83], "longitudinal_sound_speed_km_per_s": 6.15, "transverse_sound_speed_km_per_s": 3.63, "mean_sound_speed_km_per_s": 4.02, "debye_temperature_K": 442, "minimum_lattice_thermal_conductivity_W_per_m_K": 1.0}, "measured": ["Measured on ZnGeP2 (chalcopyrite, I-42d): Debye temperature 420 K.", "Measured on ZnGeP2 (I-42d): Debye temperature 428 K (low-temperature limit, T to 0 K).", "Measured on ZnGeP2 (I-42d): bulk modulus 79 GPa (energy-dispersive x-ray diffraction in a diamond anvil cell).", "Measured on ZnGeP2 (chalcopyrite, I-42d): density 4.17 g/cm³."], "ground_state": {"method": "r²SCAN", "program": "dft", "energy_above_hull_meV_per_atom": 28, "magnetic_order": "none"}, "notes_on_the_results": {"notes": ["The remaining notes are on the crystal's structure and ground state.", "The crystal lies 28 meV per atom above another structure of this formula, a measured one (COD 2310649) in space group I-42d.", "In r²SCAN, a gap as narrow as this crystal's is often half the real one, or less."]}, "run_times": {"this_property": ["r²SCAN relaxation in a fixed cell for the elastic constants, 2 runs (4 atoms, 640 k-points, 4 steps): 11 to 13 s each on 16 vCPUs (AMD EPYC).", "r²SCAN relaxation in a fixed cell for the elastic constants, 2 runs (4 atoms, 640 k-points, 3 steps): 19 s each on 4 vCPUs (AMD EPYC).", "Together these used 8.9 vCPU-minutes."]}}